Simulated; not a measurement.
{"formula": "BaSe2O5", "space_group": "C2/c", "property": "one free layer's structure and bands, and the energy to peel it off the crystal", "method": {"name": "r²SCAN+rVV10, with HSE06 for the gap that is marked so", "program": "dft", "known_error": "In our tests its exfoliation energies lay within the wide scatter of measurements for three crystals and 35% under the one measurement for a fourth, the gaps of 11 monolayers were on average a fifth narrower than tunnelling spectra give on a substrate (which itself narrows them), and the ionisation energies of three dichalcogenides were within 0.15 eV of the usual values on a substrate, so that with the narrow gaps their affinities came out 0.4 to 0.6 eV too large, while wide-gap BN's ionisation energy was 1.5 eV too small. Those tests were all without HSE06."}, "notes": ["X lies along the layer's a, and Y along its b.", "The layer's values leave out spin–orbit coupling.", "The shortest contact between the crystal's layers is Se–O.", "The layer was relaxed with about 14 Å of vacuum between its images, keeping its symmetry, and wasn't tested for distortions or unstable vibrations. Its cell is converged to about 0.3% by its stress, with any steps made between relaxations in fixed cells.", "The space group and the ground state are the bulk crystal's, as are the sizes of the errors in the later notes, though their warnings about the method hold for the layer too.", "The remaining notes are on the crystal's structure and ground state.", "The gap in r²SCAN+rVV10 is typically 20 to 30% too narrow, by our tests."], "caution": "Some of these results are doubtful; see the notes after them.", "structure": {"free_layer": {"layer_group_in_its_standard_setting": "p2/b11", "cell": {"a": 4.78, "b": 9.25, "gamma": 90.0}, "columns": ["element", "x", "y", "height_Å"], "atoms": [["Ba", 0.0, 0.0, 0.0], ["Ba", 0.0, 0.5, 0.0], ["Se", 0.481, 0.7838, -1.706], ["Se", 0.519, 0.2838, -1.706], ["Se", 0.481, 0.7162, 1.706], ["Se", 0.519, 0.2162, 1.706], ["O", 0.4989, 0.9631, -1.607], ["O", 0.5011, 0.4631, -1.607], ["O", 0.1438, 0.7477, -1.501], ["O", 0.8562, 0.2477, -1.501], ["O", 0.3657, 0.25, 0.0], ["O", 0.6343, 0.75, 0.0], ["O", 0.1438, 0.7523, 1.501], ["O", 0.8562, 0.2523, 1.501], ["O", 0.4989, 0.5369, 1.607], ["O", 0.5011, 0.0369, 1.607]], "relaxed_in": "r²SCAN+rVV10"}, "bulk_crystal": {"cell": {"a": 15.068, "b": 4.818, "c": 9.208, "beta": 129.17}, "sites": [["Ba", "4a", 0, 0, 0], ["Se", "8f", 0.1468, 0.4893, 0.3687], ["O", "4e", 0, 0.635, 0.25], ["O", "8f", 0.1279, 0.1516, 0.386], ["O", "8f", 0.1386, 0.5026, 0.1802]], "relaxed_in": "r²SCAN+rVV10", "starting_structure": "a calculated one from the Open Quantum Materials Database"}}, "values": {"exfoliation_energy_meV_per_Å2": 23.1, "exfoliation_energy_meV_per_atom": 64, "layer_band_gap_eV": 3.7, "layer_gap_is_direct": null, "layer_least_direct_gap_eV": 3.74, "layer_least_direct_gap_at": "Γ", "layer_band_gap_hse06_eV": 4.69, "layer_ionisation_energy_eV": 6.56, "layer_electron_affinity_eV": 2.86, "layer_magnetic_order": "none", "layer_thickness_between_outermost_nuclei_Å": 3.41, "layer_strain_when_freed_percent": {"least": -0.8, "greatest": 0.5}, "layer_spacing_in_the_crystal_Å": 5.84, "shortest_contact_between_layers_Å": 2.72}, "ground_state": {"method": "r²SCAN+rVV10", "program": "dft", "energy_above_hull_meV_per_atom": 50, "magnetic_order": "none"}, "notes_on_the_results": {"notes": ["The layer's gap comes out indirect, with its valence top at Γ and its conduction bottom at X, but by under 0.1 eV, too little for the method to settle.", "In HSE06, by the DFT code, at the same positions and without spin–orbit coupling, the layer's gap is 4.69 eV, direct or nearly so. The crystal's gap in HSE06 is 4.33 eV.", "The remaining notes are on the crystal's structure and ground state.", "The crystal lies 50 meV per atom above another structure of this formula, one from the Materials Project in space group P2_1/c."]}, "run_times": {"this_property": ["r²SCAN+rVV10 single point, 13 runs (16 atoms): from 12 s (75 k-points) to 31 s (15 k-points, cell with vacuum) on 4 vCPUs (Intel Xeon), summing to 4.0 min.", "r²SCAN+rVV10 single point (16 atoms, 75 k-points): 21 s on 16 vCPUs (Intel Xeon).", "r²SCAN+rVV10 relaxation in a fixed cell, 4 runs (16 atoms, 15 k-points, cell with vacuum): from 8 s to 19 s (both of those: 6 steps) on 16 vCPUs, summing to 58 s.", "r²SCAN+rVV10 single point with band energies, 2 runs (16 atoms, 15 k-points, cell with vacuum): 16 s (bands at 20 k-points) and 30 s (bands at 53 k-points) on 16 vCPUs (Intel Xeon).", "HSE06 single point with band energies (16 atoms, 8 k-points, bands at 1 k-point, cell with vacuum): 21 s on 32 vCPUs (Intel Xeon).", "HSE06 single point with band energies (16 atoms, 24 k-points, bands at 7 k-points): 29 s on 16 vCPUs (Intel Xeon).", "Together these used 68 vCPU-minutes."]}}